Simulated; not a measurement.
{"formula": "Sr2NiWO6", "space_group": "C2/m", "property": "electric field gradients and quadrupole couplings", "method": {"name": "r²SCAN+U (U = 2.4 eV on Ni and 3 eV on W)", "program": "our DFT code", "known_error": "In our tests on 74 crystals, none a known magnet or with a U, 83 quadrupole couplings lay typically 10% from the measured ones, but small ones can be far off, and in four salts with nearly degenerate d orbitals Fe's Mössbauer splittings were mostly 1.6 to 3 times too large."}, "notes": ["The gradients are for atoms at rest. Vzz is the tensor's principal value of largest size. A coupling is the size of eQVzz/h, for the isotope's tabulated quadrupole moment Q (Stone, IAEA, INDC(NDS)-0833, 2021). A site's number counts its element's sites in the structure's order.", "Spin–orbit coupling is left out, which can move the gradients at and beside W. In our tests it moved some heavy elements' by next to nothing, and Bi's in Bi₂Se₃ by over half.", "The gradient at Ni is less sure than the known error says. In our repeats of gradients over 0.3 × 10²¹ V/m² that passed our other checks, our DFT code's and VASP's sizes differed by over a quarter at 17 of 48 sites of Ni and 12 of 44 of Ir, against 4% of all others.", "We haven't compared a gradient at W with measurement, so the known error doesn't cover it.", "The gradients are those of the magnetic state, whose order, uneven filling of the orbitals or slight distortion can give a site a gradient or an asymmetry that the structure's symmetry forbids. Where it makes a site's atoms differ, the largest is given. An NQR line leaves out the hyperfine field of that order, which would split it.", "The remaining notes are on the crystal's structure and ground state.", "In our tests on oxides of divalent Mn or Ni, the gap in r²SCAN with a U was mostly too narrow, by up to 1.8 eV.", "r²SCAN+U can choose the wrong magnetic order, or give one to a crystal that really has none."], "structure": {"cell": {"a": 9.658, "b": 5.571, "c": 5.615, "beta": 125.49}, "sites": [["Sr", "4i", 0.2506, 0, 0.7481], ["Ni", "2a", 0, 0, 0], ["W", "2d", 0, 0.5, 0.5], ["O", "4i", 0.2592, 0, 0.2081], ["O", "8j", 0.0267, 0.258, 0.2868]], "relaxed_in": "r²SCAN+U (U = 2.4 eV on Ni and 3 eV on W)", "starting_structure": "a calculated one from the Alexandria database"}, "values": {"sites": {"Sr": {"Vzz_1e21_V_per_m2": -2.35, "asymmetry": 0.53, "isotope": "87Sr", "quadrupole_coupling_size_MHz": 17.4, "highest_NQR_line_MHz": 2.83}, "Ni": {"Vzz_1e21_V_per_m2": -0.195, "asymmetry": 0.01, "isotope": "61Ni", "quadrupole_coupling_size_MHz": 0.763, "highest_NQR_line_MHz": 0.381}, "W": {"Vzz_1e21_V_per_m2": 2.02, "asymmetry": 0.46}, "O1": {"Vzz_1e21_V_per_m2": 3.07, "asymmetry": 0.3, "Vzz_axis": "towards a neighbouring Ni", "isotope": "17O", "quadrupole_coupling_size_MHz": 1.9, "highest_NQR_line_MHz": 0.561}, "O2": {"Vzz_1e21_V_per_m2": 3.06, "asymmetry": 0.05, "Vzz_axis": "along its bonds to Ni and W", "isotope": "17O", "quadrupole_coupling_size_MHz": 1.89, "highest_NQR_line_MHz": 0.567}}}, "ground_state": {"method": "r²SCAN+U", "program": "our DFT code", "energy_above_hull_meV_per_atom": 0, "magnetic_order": "antiferromagnetic"}, "notes_on_the_results": {"notes": ["By Löwdin's projections, O1's p orbital along the axis of Vzz holds 1.63 electrons, and the two across it 1.69 each on average; O2's p orbital along the axis of Vzz holds 1.63 electrons, and the two across it 1.69 each on average. These counts move charge from anions to cations, so they compare only between sites with like neighbours, and to about 0.03 electron. In our tests an imbalance of under 0.2 electron followed the gradient poorly."]}, "run_times": {"this_property": ["Our DFT code, r²SCAN+U single point with electric field gradients (20 atoms, 192 k-points, spin-polarised): 37 s on 16 vCPUs (AMD EPYC).", "Our DFT code, r²SCAN+U single point (20 atoms, 192 k-points, spin-polarised): 58 s on 16 vCPUs (AMD EPYC).", "Together these used 25 vCPU-minutes."]}}